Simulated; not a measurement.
{"formula": "Ni2RhTe4", "space_group": "Imma", "property": "band gap", "method": {"name": "HSE06, without phonons or spin–orbit coupling", "program": "dft", "known_error": "In our tests HSE06 closed several narrow gaps, of up to 0.3 eV, and an optical one of 0.75 eV. A zero can also be false where the real crystal has a lower symmetry."}, "notes": ["The calculation keeps the crystal's symmetry, so it could miss a gap that needs orbitals or charges to order, or atoms to pair."], "structure": {"cell": {"a": 7.604, "b": 7.638, "c": 10.752}, "sites": [["Ni", "4c", 0.25, 0.25, 0.25], ["Ni", "4e", 0, 0.25, 0.6252], ["Rh", "4a", 0, 0, 0], ["Te", "8h", 0, 0.017, 0.2456], ["Te", "8i", 0.2383, 0.25, 0.01]], "relaxed_in": "r²SCAN", "starting_structure": "a guess, made by putting other elements into another crystal's structure, and relaxing or resizing it with learned potentials"}, "values": {"band_gap_eV": 0.0, "band_gap_with_spin_orbit_eV": null}, "ground_state": {"method": "r²SCAN", "program": "dft", "energy_above_hull_meV_per_atom": 3, "band_gap_eV": 0.0, "band_gap_with_spin_orbit_eV": 0.0, "magnetic_order": "none"}, "notes_on_the_results": {"notes": ["HSE06 with spin–orbit coupling wasn't run, since so plain a metal would have no gap with it either."]}, "run_times": {"this_property": ["HSE06 single point with band energies (14 atoms, 48 k-points, bands at 8 k-points): 53 s on 16 vCPUs (AMD EPYC).", "HSE06 single point (14 atoms, 48 k-points): 35 s on 16 vCPUs (AMD EPYC).", "Together these used 23 vCPU-minutes."]}}